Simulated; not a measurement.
{"formula": "ScCuGe", "space_group": "P-62m", "property": "surface energy and work function", "of": {"face": "(1 0 -1 0)", "terminations": ["half a plane of Cu, with Ge at 0.51 Å beneath it as cut", "half a plane of Cu, with ScCuGe at 1.37 Å beneath it as cut"]}, "method": {"name": "r²SCAN on a slab", "program": "dft", "known_error": "In our r²SCAN tests, work functions were 0.2 eV too low on average and up to 0.7 (37 faces of 16 crystals), and five elements' mean surface energies within 21% of measurement; compounds' are untested."}, "notes": ["The surface stress is rough: in our test on one face of a metal, it went from 0.8 to 1.9 N/m with the mesh and the thickness.", "The cut leaves half of one plane on each side, and a face that ends in a whole plane can have very different values.", "The cut breaks 19.4 Sc–Cu (2.92 to 3.12 Å), 11.7 Cu–Ge (2.51 to 2.53 Å), 11.7 Sc–Ge (2.77 to 2.78 Å), 7.8 Sc–Sc (3.35 Å) and 3.9 Cu–Cu (2.73 Å) bonds per nm², for the two new faces together.", "The slab's two sides differ, so its energy and stress are their means, and any pair of numbers is in the order of the terminations.", "The slab is bare and stoichiometric. A learned potential (PET-OMat) chose its cut and starting positions, from which r²SCAN relaxed it, with its middle held. A reconstruction may have been missed, and no other thickness was tried."], "values": {"mean_surface_energy_J_per_m2": 1.76, "work_function_eV": [4.4, 4.01], "mean_tensile_surface_stress_averaged_over_directions_N_per_m": 0.8, "outer_atoms_move_out_from_slab_middle_A": [{"Cu": -0.26}, {"Cu": -0.37}]}, "structure": {"cell": {"a": 6.498, "c": 3.962}, "sites": [["Sc", "3f", 0.4279, 0, 0], ["Cu", "3g", 0.7573, 0, 0.5], ["Ge", "1a", 0, 0, 0], ["Ge", "2d", "1/3", "2/3", 0.5]], "relaxed_in": "r²SCAN", "starting_structure": "a calculated one from the Materials Project", "slab": {"atoms": 54, "thickness_A": 16.9, "surface_cell": {"a": 7.61, "b": 7.61, "gamma": 62.7}}}, "ground_state": {"method": "r²SCAN", "program": "dft", "energy_above_hull_meV_per_atom": 0, "magnetic_order": "none"}, "notes_on_the_results": {"notes": ["Another cut of this face gives 1.75 J/m², as the mean of its two sides."]}, "run_times": {"this_property": ["The learned potential PET-OMat, first guess at the structure, which DFT may not use (9 atoms): 7 s on 4 vCPUs (Intel Xeon).", "The learned potential PET-OMat, screening and relaxations of candidate slabs, 3 runs (at most 112 atoms): from 24 s (1 face) to 3.1 min (11 faces) on 16 vCPUs, summing to 5.1 min.", "r²SCAN relaxation in a fixed cell, 4 runs (cell with vacuum): from 25 s (27 atoms, 36 k-points, 5 steps) to 2.0 min (54 atoms, 25 k-points, 6 steps) on 16 vCPUs (AMD EPYC), summing to 5.5 min.", "r²SCAN single point, 5 runs: from 27 s (27 atoms, 81 k-points, cell with vacuum) to 2.7 min (54 atoms, 64 k-points, cell with vacuum) on 16 vCPUs (AMD EPYC), summing to 7.0 min.", "r²SCAN single point, 3 runs (9 atoms): from 43 s (1,377 k-points) to 2.5 min (1,664 k-points) on 4 vCPUs (AMD EPYC), summing to 5.3 min.", "Together these used 5.1 vCPU-hours.", "These runs were for 4 cuts of its faces together."]}}